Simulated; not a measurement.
{"property": "binding energies and charge levels of a defect pair", "host": "SiGe, ordered as zinc blende (the real alloy is random)", "formula": "SiGe", "space_group": "F-43m", "defect": "B on a site of Si next to an interstitial O", "symbol": "B_Si–O_i", "method": "The defects' values and the gaps are calculated by DFT, and not measured. The main ones are the hybrid HSE06's, with r²SCAN's beside them where those were obtained. The program is the DFT code, a plane-wave PAW code, at 420 eV, with one mean-value k-point in each supercell. In every functional the cell is held at r²SCAN's lattice, and the host's sites and the distances between them are r²SCAN's. At each charge r²SCAN relaxed many starts in the small cell (sites, bonds made or broken, spins and random moves), and the best of those in the main cell. HSE06 then relaxed the best few at the charges that might be stable, with further starts where a carrier might settle on one atom. In the main cell the lowest states' energies add r²SCAN's change from that k-point to a 2×2×2 mesh. Charged cells have Kumagai and Oba's correction (Phys. Rev. B 89, 195205), by our own code, with the static permittivity. Band edges are the perfect crystal's in the same functional, a hybrid's from a coarse mesh plus r²SCAN's change to a fine one, and they aren't shifted to the measured gap. As a check of the size, r²SCAN's lowest structures were relaxed again in the large cell. There is no spin–orbit coupling, dispersion term or vibrational energy. Each run's spin is collinear and fixed. Open shells with no net spin were tried only on dangling bonds in a covalent crystal, or where some moments had turned over by themselves. Holes on separate anions were mostly tried only with parallel spins, so their net spin is undecided.", "known_error": "Against 60 measured levels of pairs, most of them in Si and none a deep one in an oxide, this method's HSE06 missed by 0.09 eV on average and by at most 0.42, so close levels or spins may be in the wrong order, and 14 of the 60 came out metastable or at or beyond a band's edge. Against 18 measured binding energies HSE06 missed by 0.21 eV on average and by at most 0.74, nearly always binding too strongly. Other functionals' values weren't checked against measurements. Levels in wide-gap oxides and nitrides are probably less sure, since they move with the share of exact exchange. The large cell moved about 95% of r²SCAN's levels and bindings by 0.09 eV or less, though it tends to move a layered host's further. Searching 61 defects again, with three times the random moves, found a lower state in HSE06 for 5 of them, by 0.2 to 0.5 eV, and at 7 of 183 stable charges.", "definitions": "The two parts are nearest neighbours of their kinds of site, and an interstitial lies beside its partner or on an atom beside it. A binding energy is the separate parts' energy less the pair's, so it's positive where they attract. At a fixed charge the parts share it in the cheapest way that their counted states allow, which may leave a hole (h⁺) or an electron (e⁻) to the crystal. At a given Fermi level each has its own stable charge, and electrons come and go at that level. A neutral defect is the lowest of its neutral state and its charged ones with their carriers given to the crystal, at the band's edge or self-trapped. Each charge has the lowest sites, shape and spin that were found for it, so a level may join states on unlike sites. Levels are thermodynamic. Stable charges, structures and unlabelled values are HSE06's. A level at or just beyond an edge is of a localised state, and may lie inside the real gap, above all where HSE06's is too narrow. Another functional's values are for the same charges, from its own valence band, and may lie outside its own gap. They're left out where no such state was obtained in it, or its lowest isn't counted. A state isn't counted if a carrier has over 30% of its weight spread on the far half of the atoms, so shallow, hydrogen-like levels are missing, and such a donor or acceptor shows as charged across the gap. Nor is one in which the host breaks down at an extreme charge, by joining its anions with more holes than the parts bring or by further atoms leaving their sites, though most that have a milder charge's shape do count, as do most pairs with v_O at +2. Such states weren't searched in full. A state's energy is its cell's less the perfect cell's, with its electrons exchanged at the valence band's top and no reservoir for its atoms. Its nearest atoms are in Å from its middle. An atom's moment is the spin in its share of the cell, which can be a neighbour's dangling bond's. A small v is a vacancy.", "notes_with_values_in_HSE06_unless_they_name_another_method": ["Some of these results are doubtful; see the notes after them."], "band_gap_eV": {"HSE06": 1.1, "r2SCAN": 0.77}, "binding_energies": {"at_fixed_charge": [{"reaction": "B_Si(-1) + O_i(0) → B_Si–O_i(-1)", "binding_eV": {"HSE06": 0.22, "r2SCAN": 0.22, "r2SCAN_in_the_large_cell": 0.21}}], "by_fermi_level_in_HSE06": [{"fermi_level": "the valence band's top", "reaction": "B_Si(-1) + O_i(0) → B_Si–O_i(-1)", "binding_eV": {"HSE06": 0.22}}, {"fermi_level": "mid-gap", "reaction": "B_Si(-1) + O_i(0) → B_Si–O_i(-1)", "binding_eV": {"HSE06": 0.22}}, {"fermi_level": "the conduction band's bottom", "reaction": "B_Si(-1) + O_i(0) → B_Si–O_i(-1)", "binding_eV": {"HSE06": 0.22}}], "between_neutral_defects_in_HSE06": {"binding_eV": {"HSE06": 0.22}, "with_their_carriers_in_the_crystal": ["B_Si–O_i(-1)", "B_Si(-1)"]}}, "stable_charges_in_HSE06": [-1], "charge_transition_levels": [], "levels_at_or_just_beyond_an_edge_in_HSE06": [{"transition": "(+1/-1)", "above_valence_band_eV": {"HSE06": -0.07}, "below_conduction_band_in_HSE06_eV": 1.16}], "parts_alone": {"B_Si": {"stable_charges_in_HSE06": [-1], "charge_transition_levels": []}, "O_i": {"stable_charges_in_HSE06": [0], "charge_transition_levels": []}}, "states": [{"method": "HSE06, with r²SCAN's change to the finer mesh in its energy", "charge": 1, "stable_for_fermi_levels_eV": null, "net_spin_μB": 0, "structure": "One B lies 0.43 Å from a 4-fold site of Si, with 1 O at 1.36 Å and 2 Ge at 2.11 Å. One O lies 0.93 Å from a 4-fold site of Si, with 1 B at 1.36 Å and 2 Ge at 2.09 to 2.13 Å. Those two atoms are 1.36 Å apart.", "energy_eV": {"HSE06": -85.056}, "of_which_Kumagai_Oba_correction_eV": 0.086}, {"method": "HSE06, with r²SCAN's change to the finer mesh in its energy", "charge": -1, "stable_for_fermi_levels_eV": [0.0, 1.1], "net_spin_μB": 0, "structure": "One B lies on a 4-fold site of Si, with 4 Ge at 2.09 to 2.14 Å. One O lies between the sites, with 1 Si at 1.60 Å and 1 Ge at 1.79 Å. Those two atoms are 3.31 Å apart. Of the host's other atoms, these have drawn apart: Ge–Si from 2.40 to 3.29 Å.", "energy_eV": {"HSE06": -85.194}, "of_which_Kumagai_Oba_correction_eV": 0.098, "nearest_atoms": ["B 0.46 -1.08 -1.17", "O -0.46 1.08 1.17", "Si 0.66 1.95 1.90", "Ge -1.02 -0.04 -0.11", "Ge -0.78 -2.31 -2.39", "Ge 1.70 0.21 -2.34", "Ge 1.70 -2.25 0.13", "Si -2.35 -1.13 1.56", "Ge -0.85 3.26 3.18", "Si -2.33 1.66 -1.20", "Ge 1.96 0.40 3.13", "Ge 1.93 3.18 0.31"], "next_state_found": {"method": "HSE06, with r²SCAN's change to the finer mesh in its energy", "higher_by_eV": {"HSE06": 0.17}, "net_spin_μB": 0, "structure": "One B lies on a 4-fold site of Si, with 1 O at 1.37 Å and 3 Ge at 2.14 to 2.16 Å. One O lies between the sites, with 1 B at 1.37 Å and 1 Ge at 1.77 Å. Those two atoms are 1.37 Å apart."}}], "search": {"charges_tried": [-3, -2, -1, 0, 1, 2, 3], "r2SCAN_relaxations_in_the_small_cell": 410, "r2SCAN_relaxations_in_the_main_cell": 30, "HSE06_relaxations": 6}, "host_crystal": {"lattice": "relaxed in r²SCAN", "primitive_cell_Å": ["2.7725 -2.7725 0.0000", "-2.7725 0.0000 -2.7724", "2.7725 2.7725 0.0000"], "atoms_Å": ["Ge 2.7725 2.7725 0.0000", "Si 1.3863 -1.3863 -1.3862"], "static_permittivity_in_r2SCAN_xx_yy_zz": [13.0, 13.0, 13.0], "supercells": {"small": {"atoms": 64, "nearest_image_Å": 11.1}, "main": {"atoms": 216, "nearest_image_Å": 16.6, "matrix": [[3, 6, 3], [3, 0, 3], [3, 0, -3]], "k_point": [0.23, -0.23, -0.25]}, "large": {"atoms": 512, "nearest_image_Å": 22.2}}}, "notes_on_the_results": {"notes_with_values_in_HSE06_unless_they_name_another_method": ["B_Si(-1) is metastable: in r²SCAN the same atoms are 0.30 eV lower as another defect, which isn't counted and wasn't itself searched. There: One Ge lies 0.31 Å from a 4-fold site of Si, with 1 B at 2.16 Å and 3 Ge at 2.48 Å. One B lies on a 4-fold site of Ge, with 3 Si at 2.08 Å and 1 Ge at 2.16 Å. Those two atoms are 2.16 Å apart."]}, "run_times": ["search of many r²SCAN relaxations, four at a time, in the small cell, 12 runs (64 to 65 atoms): 430 to 2,127 s each on 16 vCPUs (AMD EPYC).", "r²SCAN relaxation, in the main cell, 31 runs: 5 to 14 s each on one H100.", "HSE06 band edges, in the primitive cell (2 atoms): 12 s on 32 vCPUs (AMD EPYC).", "r²SCAN band edges, in the primitive cell, 2 runs (2 atoms): 7 to 19 s each on 32 vCPUs (AMD EPYC).", "HSE06 relaxation, in the main cell, 7 runs: 10 to 42 s each on one H100.", "r²SCAN single point, in the main cell on 2×2×2 k-points, 12 runs: 7 to 13 s each on one H100.", "r²SCAN single point, in the main cell, 4 runs: 4 to 5 s each on one H100.", "r²SCAN relaxation, in the large cell, 3 runs: 13 to 16 s each on one H100."]}